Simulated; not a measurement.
{"formula": "SrCr2O4", "space_group": "Pmmn", "property": "infrared spectrum", "method": {"name": "r²SCAN+U (U = 1 eV on Cr), from the harmonic vibrations at Γ and the Born charges, with those charges from Berry phases, and with the electronic permittivity in HSE06", "program": "dft", "known_error": "In our tests of r²SCAN on 200 measured infrared and Raman lines of 41 crystals, half of the frequencies were within 1.6% and nine in ten within 7%, soft ones worst, but no intensity was compared with a measurement; none of those tests was on a magnet."}, "notes": ["By symmetry, the optical modes are 11Ag + 6B1g + 8B2g + 11B3g, seen in Raman spectra alone; 13B1u + 13B2u + 10B3u, seen in infrared spectra alone; and 9Au, seen in neither.", "Only a few kinds of bond are examined in naming a mode's motion, so it may also stretch others.", "The magnetic order has less symmetry than the atoms, and the modes are averaged over its domains, so any splitting that it causes is left out.", "The lines are at their harmonic, transverse frequencies. Stability away from Γ wasn't calculated. Intensities are areas, averaged over directions and for a mole of the formula as it's written. A relative one has the largest as 100, and is null where symmetry forbids the line. Brackets give the direction of the field that is absorbed. Only the main shares of the kinetic energy are given.", "The remaining notes are on the crystal's structure and ground state.", "In our tests on oxides, the gap in r²SCAN with a U missed measured ones by 0.5 eV on average, and was about as often too wide as too narrow.", "r²SCAN+U can choose the wrong magnetic order, or give one to a crystal that really has none."], "caution": "Some of these results are doubtful; see the notes after them.", "values": {"infrared_active_lines": 36, "strongest_line_cm-1": 471, "its_intensity_km_per_mol": 1424, "total_intensity_km_per_mol": 4560, "highest_polar_longitudinal_frequency_cm-1": 696, "lines": [{"frequency_cm-1": 51, "symmetry": "Au", "relative_intensity": null, "raman_active": false, "kinetic_energy": "Cr 64%, O 36%"}, {"frequency_cm-1": 75, "symmetry": "B2u (∥ b)", "relative_intensity": 0, "raman_active": false, "kinetic_energy": "Cr 65%, O 34%"}, {"frequency_cm-1": 83, "symmetry": "B2g", "relative_intensity": null, "raman_active": true, "kinetic_energy": "Sr 99%"}, {"frequency_cm-1": 102, "symmetry": "B3u (∥ a)", "relative_intensity": 3, "raman_active": false, "kinetic_energy": "Sr 65%, Cr 24%"}, {"frequency_cm-1": 102, "symmetry": "Ag", "relative_intensity": null, "raman_active": true, "kinetic_energy": "Sr 97%"}, {"frequency_cm-1": 128, "symmetry": "B1u (∥ c)", "relative_intensity": 1, "raman_active": false, "kinetic_energy": "Sr 76%, Cr 17%"}, {"frequency_cm-1": 137, "symmetry": "B1u (∥ c)", "relative_intensity": 0, "raman_active": false, "kinetic_energy": "Sr 75%, Cr 17%"}, {"frequency_cm-1": 139, "symmetry": "B3u (∥ a)", "relative_intensity": 0, "raman_active": false, "kinetic_energy": "Sr 89%"}, {"frequency_cm-1": 145, "symmetry": "Ag", "relative_intensity": null, "raman_active": true, "kinetic_energy": "Sr 98%"}, {"frequency_cm-1": 150, "symmetry": "B2g", "relative_intensity": null, "raman_active": true, "kinetic_energy": "Sr 99%"}, {"frequency_cm-1": 156, "symmetry": "B3g", "relative_intensity": null, "raman_active": true, "kinetic_energy": "Sr 84%"}, {"frequency_cm-1": 166, "symmetry": "B2u (∥ b)", "relative_intensity": 0, "raman_active": false, "kinetic_energy": "Sr 92%"}, {"frequency_cm-1": 183, "symmetry": "B1u (∥ c)", "relative_intensity": 0, "raman_active": false, "kinetic_energy": "Cr 63%, O 29%"}, {"frequency_cm-1": 228, "symmetry": "B3g", "relative_intensity": null, "raman_active": true, "kinetic_energy": "Sr 91%"}, {"frequency_cm-1": 232, "symmetry": "Au", "relative_intensity": null, "raman_active": false, "kinetic_energy": "Cr 72%, O 28%"}, {"frequency_cm-1": 234, "symmetry": "B2u (∥ b)", "relative_intensity": 18, "raman_active": false, "kinetic_energy": "Sr 52%, Cr 30%, O 18%"}, {"frequency_cm-1": 241, "symmetry": "B3u (∥ a)", "relative_intensity": 0, "raman_active": false, "kinetic_energy": "Cr 72%, O 22%"}, {"frequency_cm-1": 254, "symmetry": "Au", "relative_intensity": null, "raman_active": false, "kinetic_energy": "Cr 80%, O 20%"}, {"frequency_cm-1": 255, "symmetry": "Ag", "relative_intensity": null, "raman_active": true, "kinetic_energy": "Cr 74%, O 25%"}, {"frequency_cm-1": 258, "symmetry": "B3u (∥ a)", "relative_intensity": 0, "raman_active": false, "kinetic_energy": "Cr 76%, O 19%"}, {"frequency_cm-1": 263, "symmetry": "B2u (∥ b)", "relative_intensity": 5, "raman_active": false, "kinetic_energy": "Cr 66%, O 19%, Sr 15%"}, {"frequency_cm-1": 264, "symmetry": "B1u (∥ c)", "relative_intensity": 0, "raman_active": false, "kinetic_energy": "Cr 82%"}, {"frequency_cm-1": 270, "symmetry": "B3g", "relative_intensity": null, "raman_active": true, "kinetic_energy": "Cr 56%, O 27%, Sr 17%"}, {"frequency_cm-1": 294, "symmetry": "B3u (∥ a)", "relative_intensity": 0, "raman_active": false, "kinetic_energy": "Cr 84%, O 15%"}, {"frequency_cm-1": 294, "symmetry": "Au", "relative_intensity": null, "raman_active": false, "kinetic_energy": "Cr 85%"}, {"frequency_cm-1": 295, "symmetry": "B3g", "relative_intensity": null, "raman_active": true, "kinetic_energy": "Cr 85%"}, {"frequency_cm-1": 296, "symmetry": "Ag", "relative_intensity": null, "raman_active": true, "kinetic_energy": "Cr 84%"}, {"frequency_cm-1": 324, "symmetry": "B1g", "relative_intensity": null, "raman_active": true, "kinetic_energy": "Cr 73%, O 27%"}, {"frequency_cm-1": 325, "symmetry": "B2g", "relative_intensity": null, "raman_active": true, "kinetic_energy": "Cr 72%, O 27%"}, {"frequency_cm-1": 340, "symmetry": "B2u (∥ b)", "relative_intensity": 0, "raman_active": false, "kinetic_energy": "Cr 66%, O 31%"}, {"frequency_cm-1": 341, "symmetry": "B1u (∥ c)", "relative_intensity": 0, "raman_active": false, "kinetic_energy": "Cr 72%, O 27%"}, {"frequency_cm-1": 380, "symmetry": "B2u (∥ b)", "relative_intensity": 0, "raman_active": false, "kinetic_energy": "Cr 71%, O 27%"}, {"frequency_cm-1": 382, "symmetry": "B1u (∥ c)", "relative_intensity": 3, "raman_active": false, "kinetic_energy": "Cr 71%, O 28%"}, {"frequency_cm-1": 407, "symmetry": "Au", "relative_intensity": null, "raman_active": false, "kinetic_energy": "O 70%, Cr 30%", "motion": "stretches Cr–O"}, {"frequency_cm-1": 408, "symmetry": "B3g", "relative_intensity": null, "raman_active": true, "kinetic_energy": "O 96%", "motion": "stretches Cr–O"}, {"frequency_cm-1": 410, "symmetry": "B3u (∥ a)", "relative_intensity": 3, "raman_active": false, "kinetic_energy": "O 73%, Cr 27%", "motion": "stretches Cr–O"}, {"frequency_cm-1": 416, "symmetry": "Ag", "relative_intensity": null, "raman_active": true, "kinetic_energy": "O 97%", "motion": "stretches Cr–O"}, {"frequency_cm-1": 419, "symmetry": "B3g", "relative_intensity": null, "raman_active": true, "kinetic_energy": "O 79%, Cr 21%", "motion": "stretches Cr–O"}, {"frequency_cm-1": 422, "symmetry": "Ag", "relative_intensity": null, "raman_active": true, "kinetic_energy": "O 79%, Cr 21%", "motion": "stretches Cr–O"}, {"frequency_cm-1": 429, "symmetry": "B1g", "relative_intensity": null, "raman_active": true, "kinetic_energy": "O 100%", "motion": "stretches Cr–O"}, {"frequency_cm-1": 429, "symmetry": "B2g", "relative_intensity": null, "raman_active": true, "kinetic_energy": "O 99%", "motion": "stretches Cr–O"}, {"frequency_cm-1": 434, "symmetry": "B1g", "relative_intensity": null, "raman_active": true, "kinetic_energy": "O 98%", "motion": "stretches Cr–O"}, {"frequency_cm-1": 435, "symmetry": "Au", "relative_intensity": null, "raman_active": false, "kinetic_energy": "O 93%", "motion": "stretches Cr–O"}, {"frequency_cm-1": 437, "symmetry": "B3u (∥ a)", "relative_intensity": 16, "raman_active": false, "kinetic_energy": "O 91%", "motion": "stretches Cr–O"}, {"frequency_cm-1": 438, "symmetry": "B2g", "relative_intensity": null, "raman_active": true, "kinetic_energy": "O 98%", "motion": "stretches Cr–O"}, {"frequency_cm-1": 446, "symmetry": "B2u (∥ b)", "relative_intensity": 0, "raman_active": false, "kinetic_energy": "O 65%, Cr 35%", "motion": "stretches Cr–O"}, {"frequency_cm-1": 449, "symmetry": "Au", "relative_intensity": null, "raman_active": false, "kinetic_energy": "O 81%, Cr 19%", "motion": "stretches Cr–O"}, {"frequency_cm-1": 450, "symmetry": "B3u (∥ a)", "relative_intensity": 1, "raman_active": false, "kinetic_energy": "O 80%, Cr 20%", "motion": "stretches Cr–O"}, {"frequency_cm-1": 452, "symmetry": "B1u (∥ c)", "relative_intensity": 92, "raman_active": false, "kinetic_energy": "O 67%, Cr 33%", "motion": "stretches Cr–O"}, {"frequency_cm-1": 455, "symmetry": "B3g", "relative_intensity": null, "raman_active": true, "kinetic_energy": "O 97%", "motion": "stretches Cr–O"}, {"frequency_cm-1": 457, "symmetry": "Ag", "relative_intensity": null, "raman_active": true, "kinetic_energy": "O 96%", "motion": "stretches Cr–O"}, {"frequency_cm-1": 461, "symmetry": "B2u (∥ b)", "relative_intensity": 0, "raman_active": false, "kinetic_energy": "O 96%", "motion": "stretches Cr–O"}, {"frequency_cm-1": 462, "symmetry": "B1g", "relative_intensity": null, "raman_active": true, "kinetic_energy": "O 89%", "motion": "stretches Cr–O"}, {"frequency_cm-1": 463, "symmetry": "B2g", "relative_intensity": null, "raman_active": true, "kinetic_energy": "O 94%", "motion": "stretches Cr–O"}, {"frequency_cm-1": 465, "symmetry": "B3g", "relative_intensity": null, "raman_active": true, "kinetic_energy": "O 99%", "motion": "stretches Cr–O"}, {"frequency_cm-1": 467, "symmetry": "Au", "relative_intensity": null, "raman_active": false, "kinetic_energy": "O 67%, Cr 33%", "motion": "stretches Cr–O"}, {"frequency_cm-1": 470, "symmetry": "Ag", "relative_intensity": null, "raman_active": true, "kinetic_energy": "O 97%", "motion": "stretches Cr–O"}, {"frequency_cm-1": 470, "symmetry": "B1u (∥ c)", "relative_intensity": 0, "raman_active": false, "kinetic_energy": "O 96%", "motion": "stretches Cr–O"}, {"frequency_cm-1": 471, "symmetry": "B3u (∥ a)", "relative_intensity": 100, "raman_active": false, "kinetic_energy": "O 68%, Cr 32%", "motion": "stretches Cr–O"}, {"frequency_cm-1": 480, "symmetry": "B1g", "relative_intensity": null, "raman_active": true, "kinetic_energy": "O 92%", "motion": "stretches Cr–O"}, {"frequency_cm-1": 481, "symmetry": "B2u (∥ b)", "relative_intensity": 0, "raman_active": false, "kinetic_energy": "O 68%, Cr 32%", "motion": "stretches Cr–O"}, {"frequency_cm-1": 484, "symmetry": "B2g", "relative_intensity": null, "raman_active": true, "kinetic_energy": "O 87%", "motion": "stretches Cr–O"}, {"frequency_cm-1": 490, "symmetry": "B1u (∥ c)", "relative_intensity": 5, "raman_active": false, "kinetic_energy": "O 73%, Cr 27%", "motion": "stretches Cr–O"}, {"frequency_cm-1": 495, "symmetry": "B3u (∥ a)", "relative_intensity": 0, "raman_active": false, "kinetic_energy": "O 91%", "motion": "stretches Cr–O"}, {"frequency_cm-1": 495, "symmetry": "Au", "relative_intensity": null, "raman_active": false, "kinetic_energy": "O 90%", "motion": "stretches Cr–O"}, {"frequency_cm-1": 516, "symmetry": "B3g", "relative_intensity": null, "raman_active": true, "kinetic_energy": "O 88%", "motion": "stretches Cr–O"}, {"frequency_cm-1": 528, "symmetry": "B2u (∥ b)", "relative_intensity": 9, "raman_active": false, "kinetic_energy": "O 67%, Cr 32%", "motion": "stretches Cr–O"}, {"frequency_cm-1": 531, "symmetry": "Ag", "relative_intensity": null, "raman_active": true, "kinetic_energy": "O 90%", "motion": "stretches Cr–O"}, {"frequency_cm-1": 534, "symmetry": "B1u (∥ c)", "relative_intensity": 0, "raman_active": false, "kinetic_energy": "O 75%, Cr 25%", "motion": "stretches Cr–O"}, {"frequency_cm-1": 536, "symmetry": "B2u (∥ b)", "relative_intensity": 0, "raman_active": false, "kinetic_energy": "O 87%", "motion": "stretches Cr–O"}, {"frequency_cm-1": 558, "symmetry": "B1u (∥ c)", "relative_intensity": 26, "raman_active": false, "kinetic_energy": "O 91%", "motion": "stretches Cr–O"}, {"frequency_cm-1": 563, "symmetry": "B2u (∥ b)", "relative_intensity": 16, "raman_active": false, "kinetic_energy": "O 76%, Cr 24%", "motion": "stretches Cr–O"}, {"frequency_cm-1": 571, "symmetry": "B1g", "relative_intensity": null, "raman_active": true, "kinetic_energy": "O 95%", "motion": "stretches Cr–O"}, {"frequency_cm-1": 573, "symmetry": "B2g", "relative_intensity": null, "raman_active": true, "kinetic_energy": "O 95%", "motion": "stretches Cr–O"}, {"frequency_cm-1": 585, "symmetry": "B1u (∥ c)", "relative_intensity": 0, "raman_active": false, "kinetic_energy": "O 87%", "motion": "stretches Cr–O"}, {"frequency_cm-1": 593, "symmetry": "B3g", "relative_intensity": null, "raman_active": true, "kinetic_energy": "O 99%", "motion": "stretches Cr–O"}, {"frequency_cm-1": 596, "symmetry": "Ag", "relative_intensity": null, "raman_active": true, "kinetic_energy": "O 98%"}, {"frequency_cm-1": 601, "symmetry": "B2u (∥ b)", "relative_intensity": 18, "raman_active": false, "kinetic_energy": "O 83%, Cr 17%", "motion": "stretches Cr–O"}, {"frequency_cm-1": 607, "symmetry": "B3g", "relative_intensity": null, "raman_active": true, "kinetic_energy": "O 95%"}, {"frequency_cm-1": 608, "symmetry": "Ag", "relative_intensity": null, "raman_active": true, "kinetic_energy": "O 99%", "motion": "stretches Cr–O"}, {"frequency_cm-1": 667, "symmetry": "B1u (∥ c)", "relative_intensity": 0, "raman_active": false, "kinetic_energy": "O 72%, Cr 28%", "motion": "stretches Cr–O"}]}, "structure": {"origin_choice": 2, "cell": {"a": 5.88, "b": 11.648, "c": 5.133}, "sites": [["Sr", "2a", 0.25, 0.25, 0.1387], ["Sr", "2b", 0.25, 0.75, 0.4557], ["Cr", "4c", 0, 0, 0], ["Cr", "4e", 0.25, 0.0068, 0.5036], ["O", "4e", 0.25, 0.0915, 0.8346], ["O", "4e", 0.25, 0.5849, 0.1731], ["O", "8g", 0.003, 0.594, 0.6662]], "relaxed_in": "r²SCAN+U (U = 1 eV on Cr)", "starting_structure": "a measured one from the Crystallography Open Database"}, "ground_state": {"method": "r²SCAN+U", "program": "dft", "energy_above_hull_meV_per_atom": 0, "magnetic_order": "antiferromagnetic"}, "notes_on_the_results": {"notes": ["The field's k-mesh was a little too coarse. So HSE06's response is corrected by half of the change that PBEsol+U shows from that mesh to a converged one, since HSE06's electronic permittivity changed by about that share in our tests. Uncorrected, the mean electronic permittivity is 3.90. In our tests HSE06's electronic permittivity was 5% below the measured one in MnO, and 7 to 25% below PBEsol+U's in four oxides.", "The second strongest line, at 452 cm⁻¹, is 92% as strong as the strongest, so a small error could make them change places.", "The Born charges, as means over directions and each element's atoms, are 2.68 for Sr, 2.84 for Cr and −2.09 for O. A line's dipole needn't follow from the mean Born charges, since their principal values run from 1.99 to 3.95 for Sr, from 1.39 to 3.71 for Cr and from −2.53 to −1.54 for O.", "The remaining notes are on the crystal's structure and ground state.", "In its magnetic order, a distortion shifts atoms by up to 0.04 Å, which is averaged out in the structure that is given."]}, "run_times": {"this_property": ["r²SCAN+U finite-difference Γ-point phonons with their ground state (28 atoms, 24 k-points, spin-polarised): 48 min on 16 vCPUs (AMD EPYC).", "r²SCAN+U single point with Berry-phase polarisation, 43 runs (28 atoms, 40 k-points, spin-polarised): 81 s to 3.2 min each on 16 vCPUs, summing to 85 min.", "HSE06 single point (28 atoms, 8 k-points, spin-polarised): 39 s on 16 vCPUs (AMD EPYC).", "HSE06 DFPT permittivity and Born charges with their ground state (28 atoms, 8 k-points, spin-polarised): 27 min on 16 vCPUs (AMD EPYC).", "PBEsol+U single point (28 atoms, 24 k-points, spin-polarised): 41 s on 4 vCPUs (AMD EPYC).", "PBEsol+U single point (28 atoms, 120 k-points, spin-polarised): 41 s on 16 vCPUs (AMD EPYC).", "PBEsol+U single point with band energies, 3 runs (28 atoms, 120 k-points, spin-polarised): from 50 s (bands at 10 k-points) to 85 s (bands at 77 k-points) on 16 vCPUs (AMD EPYC), summing to 3.1 min.", "PBEsol+U DFPT permittivity and Born charges with their ground state, 2 runs (28 atoms, spin-polarised): 1.7 min (8 k-points) and 8.7 min (48 k-points) on 16 vCPUs (AMD EPYC).", "Together these used 47 vCPU-hours."]}}